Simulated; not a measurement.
{"series": "On surfaces of ZrF₄, a metal atom takes 1 Br in exchange for the surface's halide", "what_changes": "the face or the site", "about": "These values are gathered from the members' own records, and the series may have further members that aren't given here. A pair of members is compared in the methods that have both. The methods disagree on it if two put it in opposite orders, each by more than any stated margin, and it's otherwise too close to tell if one is within that margin. Signs are counted likewise. A percentage is null where the mean size is within the margin. Agreement between methods doesn't show that they're right.", "quantities": [{"quantity": "the energy to take up the last ligand from its acid, in eV", "methods_and_checks": ["A model of a step in thermal atomic layer etching. Materials and reagents are varied systematically, so this pair needn't be a known or workable etch. Each value is the energy of its equation's right side less the left, so a large positive one is a very unfavourable step. What isn't in square brackets is a gas. Each gas is the one written molecule, though some would condense or form dimers, as those of Al and Ga do strongly. Plane-wave PAW DFT, with no zero-point terms. Learned potentials proposed the structures, r²SCAN+rVV10 converged them, and any other method is a single point on those. RPBE has no dispersion term, so can put a state that dispersion binds, as it does a large adsorbed molecule, far too high. This sort missed our check against the temperatures at which chlorosilanes and TiCl₄ begin to etch fluoride powders, which tests only an order. Over 17 cases, the energy of an atom's whole removal from one flat face in r²SCAN+rVV10 put 28 of 38 like pairs (74%) in the measured order, where the mark was 75% and chance gives 50%. Those cases rest on seven slabs, and no other ligand or sort of surface was tested. With two or more ligands on the atom, one search alone can miss a far lower form. "], "members": [{"member": "amorphous ZrF₄", "note": "[surface] + HBr → [Zr with 1 Br] + HF. Its own record lists a doubt.", "r²SCAN+rVV10": 0.24, "HSE06-D3(BJ)": 0.15, "rev-vdW-DF2": 0.28, "RPBE": 0.36, "ωB97M-V": 0.28}, {"member": "β-ZrF₄(-111)", "note": "[surface] + HBr → [Zr with 1 Br] + HF.", "r²SCAN+rVV10": 0.27, "HSE06-D3(BJ)": 0.17, "rev-vdW-DF2": 0.3, "RPBE": 0.37, "ωB97M-V": 0.31}, {"member": "β-ZrF₄(100)", "note": "[surface] + HBr → [Zr with 1 Br] + HF.", "r²SCAN+rVV10": 0.24, "HSE06-D3(BJ)": 0.14, "rev-vdW-DF2": 0.28, "RPBE": 0.42, "ωB97M-V": 0.28}, {"member": "β-ZrF₄(100) with one added ZrF₄ unit", "note": "[surface] + HBr → [Zr with 1 Br] + HF. It starts from a rebuilt surface, 0.06 eV below the prepared one in r²SCAN+rVV10, in which the Zr atom has 6 F as neighbours. HSE06-D3(BJ), rev-vdW-DF2 and above all RPBE put the prepared surface below the rebuilt one, which shifts their values wherever only one side is rebuilt.", "r²SCAN+rVV10": 0.24, "HSE06-D3(BJ)": 0.15, "rev-vdW-DF2": 0.28, "ωB97M-V": 0.29}]}, {"quantity": "the energy for the atom to leave with its ligands, in eV", "methods_and_checks": ["A model of a step in thermal atomic layer etching. Materials and reagents are varied systematically, so this pair needn't be a known or workable etch. Each value is the energy of its equation's right side less the left, so a large positive one is a very unfavourable step. What isn't in square brackets is a gas. Each gas is the one written molecule, though some would condense or form dimers, as those of Al and Ga do strongly. Plane-wave PAW DFT, with no zero-point terms. Learned potentials proposed the structures, r²SCAN+rVV10 converged them, and any other method is a single point on those. RPBE has no dispersion term, so can put a state that dispersion binds, as it does a large adsorbed molecule, far too high. This sort missed our check against the temperatures at which chlorosilanes and TiCl₄ begin to etch fluoride powders, which tests only an order. Over 17 cases, the energy of an atom's whole removal from one flat face in r²SCAN+rVV10 put 28 of 38 like pairs (74%) in the measured order, where the mark was 75% and chance gives 50%. Those cases rest on seven slabs, and no other ligand or sort of surface was tested. With two or more ligands on the atom, one search alone can miss a far lower form. "], "members": [{"member": "amorphous ZrF₄", "note": "[Zr with 1 Br] → [vacancy] + ZrF₃Br. Its own record lists a doubt.", "r²SCAN+rVV10": 2.91, "HSE06-D3(BJ)": 2.71, "rev-vdW-DF2": 2.35, "ωB97M-V": 2.9}, {"member": "β-ZrF₄(-111)", "note": "[Zr with 1 Br] → [vacancy] + ZrF₃Br.", "r²SCAN+rVV10": 2.66, "HSE06-D3(BJ)": 2.37, "rev-vdW-DF2": 1.96, "RPBE": 0.38, "ωB97M-V": 2.65}, {"member": "β-ZrF₄(100)", "note": "[Zr with 1 Br] → [vacancy] + ZrF₃Br.", "r²SCAN+rVV10": 3.39, "HSE06-D3(BJ)": 3.09, "rev-vdW-DF2": 2.52, "RPBE": 0.46, "ωB97M-V": 3.43}, {"member": "β-ZrF₄(100) with one added ZrF₄ unit", "note": "[Zr with 1 Br] → [vacancy] + ZrF₃Br. It starts from a rebuilt surface, 0.06 eV below the prepared one in r²SCAN+rVV10, in which the Zr atom has 6 F as neighbours. HSE06-D3(BJ), rev-vdW-DF2 and above all RPBE put the prepared surface below the rebuilt one, which shifts their values wherever only one side is rebuilt.", "r²SCAN+rVV10": 2.03, "HSE06-D3(BJ)": 1.51, "rev-vdW-DF2": 1.16, "ωB97M-V": 2.04}]}, {"quantity": "the energy of the whole removal from this site, in eV", "methods_and_checks": ["A model of a step in thermal atomic layer etching. Materials and reagents are varied systematically, so this pair needn't be a known or workable etch. Each value is the energy of its equation's right side less the left, so a large positive one is a very unfavourable step. What isn't in square brackets is a gas. Each gas is the one written molecule, though some would condense or form dimers, as those of Al and Ga do strongly. Plane-wave PAW DFT, with no zero-point terms. Learned potentials proposed the structures, r²SCAN+rVV10 converged them, and any other method is a single point on those. RPBE has no dispersion term, so can put a state that dispersion binds, as it does a large adsorbed molecule, far too high. This sort missed our check against the temperatures at which chlorosilanes and TiCl₄ begin to etch fluoride powders, which tests only an order. Over 17 cases, the energy of an atom's whole removal from one flat face in r²SCAN+rVV10 put 28 of 38 like pairs (74%) in the measured order, where the mark was 75% and chance gives 50%. Those cases rest on seven slabs, and no other ligand or sort of surface was tested. With two or more ligands on the atom, one search alone can miss a far lower form. "], "members": [{"member": "amorphous ZrF₄", "note": "[surface] + HBr → [vacancy] + ZrF₃Br + HF. Its own record lists a doubt.", "r²SCAN+rVV10": 3.15, "HSE06-D3(BJ)": 2.85, "rev-vdW-DF2": 2.62, "ωB97M-V": 3.19}, {"member": "β-ZrF₄(-111)", "note": "[surface] + HBr → [vacancy] + ZrF₃Br + HF.", "r²SCAN+rVV10": 2.92, "HSE06-D3(BJ)": 2.54, "rev-vdW-DF2": 2.25, "RPBE": 0.75, "ωB97M-V": 2.95}, {"member": "β-ZrF₄(100)", "note": "[surface] + HBr → [vacancy] + ZrF₃Br + HF.", "r²SCAN+rVV10": 3.63, "HSE06-D3(BJ)": 3.22, "rev-vdW-DF2": 2.79, "RPBE": 0.88, "ωB97M-V": 3.7}, {"member": "β-ZrF₄(100) with one added ZrF₄ unit", "note": "[surface] + HBr → [vacancy] + ZrF₃Br + HF. It starts from a rebuilt surface, 0.06 eV below the prepared one in r²SCAN+rVV10, in which the Zr atom has 6 F as neighbours. HSE06-D3(BJ), rev-vdW-DF2 and above all RPBE put the prepared surface below the rebuilt one, which shifts their values wherever only one side is rebuilt.", "r²SCAN+rVV10": 2.28, "HSE06-D3(BJ)": 1.66, "rev-vdW-DF2": 1.44, "ωB97M-V": 2.33}]}, {"quantity": "the energy to take up the last ligand from another reagent, in eV", "methods_and_checks": ["A model of a step in thermal atomic layer etching. Materials and reagents are varied systematically, so this pair needn't be a known or workable etch. Each value is the energy of its equation's right side less the left, so a large positive one is a very unfavourable step. What isn't in square brackets is a gas. Each gas is the one written molecule, though some would condense or form dimers, as those of Al and Ga do strongly. Plane-wave PAW DFT, with no zero-point terms. Learned potentials proposed the structures, r²SCAN+rVV10 converged them, and any other method is a single point on those. RPBE has no dispersion term, so can put a state that dispersion binds, as it does a large adsorbed molecule, far too high. This sort missed our check against the temperatures at which chlorosilanes and TiCl₄ begin to etch fluoride powders, which tests only an order. Over 17 cases, the energy of an atom's whole removal from one flat face in r²SCAN+rVV10 put 28 of 38 like pairs (74%) in the measured order, where the mark was 75% and chance gives 50%. Those cases rest on seven slabs, and no other ligand or sort of surface was tested. With two or more ligands on the atom, one search alone can miss a far lower form. "], "members": [{"member": "amorphous ZrF₄", "note": "[surface] + SiBr₄ → [Zr with 1 Br] + SiFBr₃. Its own record lists a doubt.", "r²SCAN+rVV10": -0.31, "HSE06-D3(BJ)": -0.26, "rev-vdW-DF2": -0.21, "RPBE": -0.1, "ωB97M-V": -0.25}, {"member": "β-ZrF₄(-111)", "note": "[surface] + SiBr₄ → [Zr with 1 Br] + SiFBr₃.", "r²SCAN+rVV10": -0.28, "HSE06-D3(BJ)": -0.24, "rev-vdW-DF2": -0.18, "RPBE": -0.08, "ωB97M-V": -0.23}, {"member": "β-ZrF₄(100)", "note": "[surface] + SiBr₄ → [Zr with 1 Br] + SiFBr₃.", "r²SCAN+rVV10": -0.31, "HSE06-D3(BJ)": -0.27, "rev-vdW-DF2": -0.2, "RPBE": -0.04, "ωB97M-V": -0.26}, {"member": "β-ZrF₄(100) with one added ZrF₄ unit", "note": "[surface] + SiBr₄ → [Zr with 1 Br] + SiFBr₃. It starts from a rebuilt surface, 0.06 eV below the prepared one in r²SCAN+rVV10, in which the Zr atom has 6 F as neighbours. HSE06-D3(BJ), rev-vdW-DF2 and above all RPBE put the prepared surface below the rebuilt one, which shifts their values wherever only one side is rebuilt.", "r²SCAN+rVV10": -0.31, "HSE06-D3(BJ)": -0.25, "rev-vdW-DF2": -0.2, "ωB97M-V": -0.25}]}, {"quantity": "the energy of the whole removal from this site by that reagent, in eV", "methods_and_checks": ["A model of a step in thermal atomic layer etching. Materials and reagents are varied systematically, so this pair needn't be a known or workable etch. Each value is the energy of its equation's right side less the left, so a large positive one is a very unfavourable step. What isn't in square brackets is a gas. Each gas is the one written molecule, though some would condense or form dimers, as those of Al and Ga do strongly. Plane-wave PAW DFT, with no zero-point terms. Learned potentials proposed the structures, r²SCAN+rVV10 converged them, and any other method is a single point on those. RPBE has no dispersion term, so can put a state that dispersion binds, as it does a large adsorbed molecule, far too high. This sort missed our check against the temperatures at which chlorosilanes and TiCl₄ begin to etch fluoride powders, which tests only an order. Over 17 cases, the energy of an atom's whole removal from one flat face in r²SCAN+rVV10 put 28 of 38 like pairs (74%) in the measured order, where the mark was 75% and chance gives 50%. Those cases rest on seven slabs, and no other ligand or sort of surface was tested. With two or more ligands on the atom, one search alone can miss a far lower form. "], "members": [{"member": "amorphous ZrF₄", "note": "[surface] + SiBr₄ → [vacancy] + ZrF₃Br + SiFBr₃. Its own record lists a doubt.", "r²SCAN+rVV10": 2.6, "HSE06-D3(BJ)": 2.45, "rev-vdW-DF2": 2.14, "ωB97M-V": 2.65}, {"member": "β-ZrF₄(-111)", "note": "[surface] + SiBr₄ → [vacancy] + ZrF₃Br + SiFBr₃.", "r²SCAN+rVV10": 2.37, "HSE06-D3(BJ)": 2.14, "rev-vdW-DF2": 1.77, "RPBE": 0.3, "ωB97M-V": 2.42}, {"member": "β-ZrF₄(100)", "note": "[surface] + SiBr₄ → [vacancy] + ZrF₃Br + SiFBr₃.", "r²SCAN+rVV10": 3.08, "HSE06-D3(BJ)": 2.82, "rev-vdW-DF2": 2.31, "RPBE": 0.42, "ωB97M-V": 3.17}, {"member": "β-ZrF₄(100) with one added ZrF₄ unit", "note": "[surface] + SiBr₄ → [vacancy] + ZrF₃Br + SiFBr₃. It starts from a rebuilt surface, 0.06 eV below the prepared one in r²SCAN+rVV10, in which the Zr atom has 6 F as neighbours. HSE06-D3(BJ), rev-vdW-DF2 and above all RPBE put the prepared surface below the rebuilt one, which shifts their values wherever only one side is rebuilt.", "r²SCAN+rVV10": 1.73, "HSE06-D3(BJ)": 1.26, "ωB97M-V": 1.79}]}]}